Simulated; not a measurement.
{"formula": "AgSnGeTe3", "space_group": "P2_1/m", "property": "plasma frequency and Fermi velocity", "method": {"name": "r²SCAN+rVV10", "program": "The DFT code and BoltzTraP2 26.3.1", "known_error": "In our tests on 28 metals, its plasma frequencies missed the measured ones by 13% in the median and were mostly too high, most of all in the magnets Fe and FeSn, at 1.7 and 2.6 times the measured."}, "notes": ["BoltzTraP2 interpolated the bands from 3456 irreducible k-points. The sums over the Fermi surface are at 300 K, without spin–orbit coupling. The plasma frequency is Drude's, unscreened. All electrons are taken to have one mean free path λ, which isn't calculated. Correlations that make electrons heavier are left out."], "structure": {"cell": {"a": 8.572, "b": 4.016, "c": 10.03, "beta": 103.44}, "sites": [["Ag", "2e", 0.0765, 0.25, 0.0915], ["Sn", "2e", 0.209, 0.25, 0.772], ["Ge", "2e", 0.6731, 0.25, 0.6027], ["Te", "2e", 0.0972, 0.25, 0.3718], ["Te", "2e", 0.5562, 0.25, 0.327], ["Te", "2e", 0.7245, 0.25, -0.0049]], "relaxed_in": "r²SCAN+rVV10", "starting_structure": "a calculated one from the Alexandria database"}, "values": {"plasma_frequency_eV": 3.1, "rms_fermi_velocity_1e5_m_per_s": 5.95, "resistivity_times_mean_free_path_1e-16_ohm_m2": 32.5, "lowest_plasma_frequency_eV": 1.05, "highest_plasma_frequency_eV": 4.12, "resistivity_times_mean_free_path_along_best_axis_1e-16_ohm_m2": 18.8, "resistivity_times_mean_free_path_along_worst_axis_1e-16_ohm_m2": 220}, "ground_state": {"method": "r²SCAN+rVV10", "program": "dft", "energy_above_hull_meV_per_atom": 93, "magnetic_order": "none"}, "notes_on_the_results": {"notes": ["The plasma frequency is 4.12 eV along b, 3.27 along a and 1.05 normal to the ab plane, with a root mean square of 3.10. On their own k-mesh, these sums have 0.29 states per eV and atom at the Fermi level.", "The resistivity times λ is 18.8 × 10⁻¹⁶ Ω m² along b, 29.1 along a and 220 normal to the ab plane, with a harmonic mean of 32.5."]}, "run_times": {"this_property": ["r²SCAN+rVV10 single point with band energies, 11 runs (12 atoms, 140 k-points): from 23 s (bands at 174 k-points) to 1.9 min (bands at 1,152 k-points) on 16 vCPUs, summing to 8.9 min.", "BoltzTraP2, band interpolation and Boltzmann transport, 4 runs (12 atoms, 5 bands): from 3 s (72 irreducible k-points) to 7 s (1,208 irreducible k-points) on 4 vCPUs (Intel Xeon), summing to 18 s.", "BoltzTraP2, band interpolation and Boltzmann transport (12 atoms, 5 bands, 3,456 irreducible k-points): 25 s on 32 vCPUs (AMD EPYC).", "Together these used 2.6 vCPU-hours."]}}